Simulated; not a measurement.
{"formula": "Mg2Cu2AgZn5", "space_group": "P4/mbm", "property": "plasma frequency and Fermi velocity", "method": {"name": "r²SCAN", "program": "The DFT code and BoltzTraP2 26.3.1", "known_error": "In our tests on 28 metals, its plasma frequencies missed the measured ones by 13% in the median and were mostly too high, most of all in the magnets Fe and FeSn, at 1.7 and 2.6 times the measured."}, "notes": ["BoltzTraP2 interpolated the bands from 1152 irreducible k-points. The sums over the Fermi surface are at 300 K, without spin–orbit coupling. The plasma frequency is Drude's, unscreened. All electrons are taken to have one mean free path λ, which isn't calculated. Correlations that make electrons heavier are left out."], "values": {"plasma_frequency_eV": 5.94, "rms_fermi_velocity_1e5_m_per_s": 8.23, "resistivity_times_mean_free_path_1e-16_ohm_m2": 12.7, "lowest_plasma_frequency_eV": 5.55, "highest_plasma_frequency_eV": 6.66, "resistivity_times_mean_free_path_along_best_axis_1e-16_ohm_m2": 10.7, "resistivity_times_mean_free_path_along_worst_axis_1e-16_ohm_m2": 13.9}, "structure": {"cell": {"a": 8.707, "c": 4.009}, "sites": [["Mg", "4g", 0.1807, 0.6807, 0], ["Cu", "4g", 0.388, 0.888, 0], ["Ag", "2a", 0, 0, 0], ["Zn", "2c", 0, 0.5, 0.5], ["Zn", "8j", 0.071, 0.2081, 0.5]], "relaxed_in": "r²SCAN", "starting_structure": "a calculated one from the Alexandria database"}, "ground_state": {"method": "r²SCAN", "program": "dft", "energy_above_hull_meV_per_atom": 76, "magnetic_order": "none"}, "notes_on_the_results": {"notes": ["The plasma frequency is 5.55 eV in the ab plane and 6.66 along c, with a root mean square of 5.94. On their own k-mesh, these sums have 0.30 states per eV and atom at the Fermi level.", "The resistivity times λ is 13.9 × 10⁻¹⁶ Ω m² in the ab plane and 10.7 along c, with a harmonic mean of 12.7."]}, "run_times": {"this_property": ["r²SCAN single point with band energies, 10 runs (20 atoms, 160 k-points): from 13 s (bands at 40 k-points) to 1.8 min (bands at 320 k-points) on 16 vCPUs, summing to 9.9 min.", "BoltzTraP2, band interpolation and Boltzmann transport, 5 runs (20 atoms, 10 bands): from 6 s (40 irreducible k-points) to 18 s (1,152 irreducible k-points) on 4 vCPUs (AMD EPYC), summing to 61 s.", "Together these used 2.7 vCPU-hours."]}}